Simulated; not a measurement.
{"formula": "CuMn3O8", "space_group": "R-3m", "property": "plasma frequency and Fermi velocity", "method": {"name": "r²SCAN+U+rVV10 (U = 3 eV on Cu and 1.7 eV on Mn)", "program": "The DFT code and BoltzTraP2 26.3.1", "known_error": "In our tests on 28 metals, its plasma frequencies missed the measured ones by 13% in the median and were mostly too high, most of all in the magnets Fe and FeSn, at 1.7 and 2.6 times the measured."}, "notes": ["BoltzTraP2 interpolated the bands from 489 irreducible k-points. The sums over the Fermi surface are at 300 K, without spin–orbit coupling. The plasma frequency is Drude's, unscreened. All electrons are taken to have one mean free path λ, which isn't calculated. Correlations that make electrons heavier are left out.", "These figures depend on the U, and this method can leave a real Mott insulator metallic.", "These are the figures of the magnetic order that is given, and can change much with that order.", "The remaining notes are on the crystal's structure and ground state.", "r²SCAN+U+rVV10 can choose the wrong magnetic order, or give one to a crystal that really has none."], "caution": "Some of these results are doubtful; see the notes after them.", "structure": {"cell": {"a": 5.73, "c": 13.105}, "sites": [["Cu", "3a", 0, 0, 0], ["Mn", "9e", 0.5, 0, 0], ["O", "6c", 0, 0, 0.2608], ["O", "18h", 0.1642, 0.8358, 0.5941]], "relaxed_in": "r²SCAN+U+rVV10 (U = 3 eV on Cu and 1.7 eV on Mn)", "starting_structure": "a calculated one from the Alexandria database"}, "values": {"plasma_frequency_eV": 1.02, "rms_fermi_velocity_1e5_m_per_s": 1.68, "resistivity_times_mean_free_path_1e-16_ohm_m2": 84.7, "lowest_plasma_frequency_eV": 0.76, "highest_plasma_frequency_eV": 1.12, "resistivity_times_mean_free_path_along_best_axis_1e-16_ohm_m2": 70.6, "resistivity_times_mean_free_path_along_worst_axis_1e-16_ohm_m2": 140, "spin_polarisation_of_current_percent": -98}, "ground_state": {"method": "r²SCAN+U+rVV10", "program": "dft", "energy_above_hull_meV_per_atom": 187, "magnetic_order": "ferrimagnetic", "kind_of_order_is_decided_in_this_method": false}, "notes_on_the_results": {"notes": ["The plasma frequency is 1.12 eV in the ab plane and 0.76 along c, with a root mean square of 1.02.", "The resistivity times λ is 70.6 × 10⁻¹⁶ Ω m² in the ab plane and 140 along c, with a harmonic mean of 84.7.", "The mean plasma frequency is 0.10 eV for the majority spin and 1.01 eV for the minority spin, which add in squares. In these sums the two spins have 0.01 and 0.13 states per eV and atom, with root-mean-square velocities of 0.61 and 1.74 × 10⁵ m/s. With one relaxation time, the current's spin polarisation is 98%, in favour of the minority spin.", "In this method it has few carriers, whose number rests on a slight overlap of the bands, so these figures are only rough.", "The remaining notes are on the crystal's structure and ground state.", "The magnetic order is undecided, since the lowest states are too close to rank with confidence.", "The Cu ions lie on a symmetry axis and, by a rough count from the net moment, may have their d level partly filled, and no run started from a Jahn–Teller distortion that alternates from ion to ion. So r²SCAN+U+rVV10 could have missed a gap that needs such a distortion, or an order of the orbitals or charges.", "The crystal comes out as a metal with its U, which suits insulators: a U favours moments, and an order of charges or orbitals that would open a gap can be missed."]}, "run_times": {"this_property": ["r²SCAN+U+rVV10 single point with band energies, 5 runs (12 atoms, 784 k-points, spin-polarised): from 16 s (bands at 77 k-points) to 36 s (bands at 489 k-points) on 16 vCPUs (AMD EPYC), summing to 2.3 min.", "BoltzTraP2, band interpolation and Boltzmann transport, 3 runs (12 atoms, 6 bands): from 4 s (77 irreducible k-points) to 4 s (489 irreducible k-points) on 4 vCPUs (Intel Xeon), summing to 12 s.", "Together these used 38 vCPU-minutes."]}}